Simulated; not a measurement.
{"formula": "Cs2TaTe3O12", "space_group": "R-3m", "property": "magnetic ground state among collinear orders", "method": {"name": "r²SCAN", "program": "dft", "known_error": "On oxides and halides that come out as metals without a U in our tests, it told rightly whether a magnet has a net moment or is an antiferromagnet in 25 of 44, and gave moments to 32 of 38 that have no magnetic order. Its competing phases and elements may have used any of our builds. Put on one zero, their energies agreed within 0.13 meV per atom in nine of ten, but about one magnetic run in fifty ended in another state."}, "notes": ["The values leave out spin–orbit coupling."], "caution": "Some of these results are doubtful; see the notes after them.", "structure": {"cell": {"a": 7.326, "c": 17.978}, "sites": [["Cs", "6c", 0, 0, 0.3731], ["Ta", "3a", 0, 0, 0], ["Te", "9d", 0.5, 0, 0.5], ["O", "18h", 0.1284, 0.8716, 0.9375], ["O", "18h", 0.1291, 0.8709, 0.1893]], "relaxed_in": "r²SCAN", "starting_structure": "a calculated one from the Alexandria database"}, "values": {"magnetic_order": "none", "kind_of_order_is_decided_in_this_method": true, "net_moment_μB_per_formula_unit": 0.0}, "ground_state": {"method": "r²SCAN", "program": "dft", "energy_above_hull_meV_per_atom": 19}, "notes_on_the_results": {"notes": ["No lower state came from starting with parallel spins.", "The ground state's Fermi level lies about 1.1 eV above a gap of about 1.7 eV, with 1 electron between them for every 18 atoms.", "By the formula's charges, its Te has a partly filled s shell, so in the real crystal those ions may split into two valences and open a gap. In our tests BaBiO₃, SrBiO₃ and BiO₂ were metals with one Bi site, but had gaps in lower forms with two."]}}